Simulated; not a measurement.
{"series": "elimination from an adsorbed fragment, as the reaction changes (crystal: GaN; face: (10-10); cover of the other sites: none; site: two bonded surface atoms; group's atom: the anion)", "what_changes": "the reaction", "about": "These values are gathered from the members' own records, and the series may have further members that aren't given here. A pair of members is compared in the methods that have both. The methods disagree on it if two put it in opposite orders, each by more than any stated margin, and it's otherwise too close to tell if one is within that margin. Signs are counted likewise. A percentage is null where the mean size is within the margin. Agreement between methods doesn't show that they're right.", "quantities": [{"quantity": "the barrier from the lowest earlier minimum on the surface to the saddle, in eV", "methods_and_checks": ["Plane-wave PAW DFT on slabs in the DFT code, with no zero-point terms. A learned potential proposed the structures, r²SCAN+rVV10 converged them, and any other method is a single point on those. This sort of step hasn't been checked against measurements. Where 17 of our saddles' energies from the gas were set against experiments, mostly for small molecules on silicon and metals, r²SCAN+rVV10 was off by 0.38 eV on average (70% of their mean size), and too low in 16. On the same structures the error was 0.30 eV (55%) in rev-vdW-DF2, 0.28 eV (51%) in RPBE. RPBE has no dispersion term, so can put a state that dispersion binds, as it does a large adsorbed molecule, far too high. The methods' agreement is therefore also counted without it."], "members": [{"member": "Al(CH₃)₂* + H* → AlCH₃* + CH₄(g), at two bonded surface atoms (Ga–H and N–Al(CH₃)₂)", "note": "Its own record lists a doubt. In its lowest product a fragment is also bonded to a further atom of the surface, and other members may have missed such a form.", "r²SCAN+rVV10": 2.22, "HSE06-D3(BJ)": 2.33, "rev-vdW-DF2": 1.94, "RPBE": 1.86, "ωB97M-V": 2.58}, {"member": "Ga(CH₃)₂* + H* → GaCH₃* + CH₄(g), at two bonded surface atoms (Ga–H and N–Ga(CH₃)₂)", "note": "In its lowest product a fragment is also bonded to a further atom of the surface, and other members may have missed such a form.", "r²SCAN+rVV10": 2.28, "HSE06-D3(BJ)": 2.36, "rev-vdW-DF2": 2.14, "RPBE": 2.06, "ωB97M-V": 2.67}, {"member": "GaCl₂* + H* → GaCl* + HCl(g), at two bonded surface atoms (Ga–H and N–GaCl₂)", "note": "Only a part of the step has a saddle."}, {"member": "In(CH₃)₂* + H* → InCH₃* + CH₄(g), at two bonded surface atoms (Ga–H and N–In(CH₃)₂)", "note": "Its own record lists a doubt. In its lowest product a fragment is also bonded to a further atom of the surface, and other members may have missed such a form.", "r²SCAN+rVV10": 2.42, "HSE06-D3(BJ)": 2.56, "rev-vdW-DF2": 2.15, "RPBE": 2.08}, {"member": "SiH₃* + H* → SiH₂* + H₂(g), at two bonded surface atoms (Ga–H and N–SiH₃)", "note": "Its own record lists a doubt. Its largest rise ends at a product far above its lowest. In its lowest product a fragment is also bonded to a further atom of the surface, and other members may have missed such a form.", "r²SCAN+rVV10": 2.16, "HSE06-D3(BJ)": 2.14, "rev-vdW-DF2": 1.95, "RPBE": 1.96, "ωB97M-V": 2.28}], "agreement": {"margin": 0.03, "all methods but RPBE": {"on_each_member's_sign": {"agree": 4, "disagree": 0}, "on_each_pair's_order": {"agree": 3, "disagree": 0, "too_close_to_tell": 3}}, "all methods": {"on_each_member's_sign": {"agree": 4, "disagree": 0}, "on_each_pair's_order": {"agree": 3, "disagree": 1, "too_close_to_tell": 2}}, "HSE06-D3(BJ) against r²SCAN+rVV10": {"on_each_member's_sign": {"agree": 4, "disagree": 0}, "on_each_pair's_order": {"agree": 5, "disagree": 0, "too_close_to_tell": 1}, "mean_difference": 0.0775, "mean_absolute_difference_as_percent_of_the_mean_size": 3.9, "mean_absolute_difference_in_changes_between_members_as_percent_of_their_mean_size": 60.7}, "rev-vdW-DF2 against r²SCAN+rVV10": {"on_each_member's_sign": {"agree": 4, "disagree": 0}, "on_each_pair's_order": {"agree": 4, "disagree": 0, "too_close_to_tell": 2}, "mean_difference": -0.225, "mean_absolute_difference_as_percent_of_the_mean_size": 9.9, "mean_absolute_difference_in_changes_between_members_as_percent_of_their_mean_size": 57.1}, "ωB97M-V against r²SCAN+rVV10": {"on_each_member's_sign": {"agree": 3, "disagree": 0}, "on_each_pair's_order": {"agree": 3, "disagree": 0}, "mean_difference": 0.29, "mean_absolute_difference_as_percent_of_the_mean_size": 13.1, "mean_absolute_difference_in_changes_between_members_as_percent_of_their_mean_size": 225.0}, "RPBE against r²SCAN+rVV10": {"on_each_member's_sign": {"agree": 4, "disagree": 0}, "on_each_pair's_order": {"agree": 4, "disagree": 1, "too_close_to_tell": 1}, "mean_difference": -0.28, "mean_absolute_difference_as_percent_of_the_mean_size": 12.3, "mean_absolute_difference_in_changes_between_members_as_percent_of_their_mean_size": 71.4}}}, {"quantity": "the largest rise on the whole way from the reactants to the products, any desorption included, in eV", "methods_and_checks": ["Plane-wave PAW DFT on slabs in the DFT code, with no zero-point terms. A learned potential proposed the structures, r²SCAN+rVV10 converged them, and any other method is a single point on those. This sort of step hasn't been checked against measurements. Where 17 of our saddles' energies from the gas were set against experiments, mostly for small molecules on silicon and metals, r²SCAN+rVV10 was off by 0.38 eV on average (70% of their mean size), and too low in 16. On the same structures the error was 0.30 eV (55%) in rev-vdW-DF2, 0.28 eV (51%) in RPBE. RPBE has no dispersion term, so can put a state that dispersion binds, as it does a large adsorbed molecule, far too high. The methods' agreement is therefore also counted without it."], "members": [{"member": "Al(CH₃)₂* + H* → AlCH₃* + CH₄(g), at two bonded surface atoms (Ga–H and N–Al(CH₃)₂)", "note": "Its own record lists a doubt. In its lowest product a fragment is also bonded to a further atom of the surface, and other members may have missed such a form.", "r²SCAN+rVV10": 2.22, "HSE06-D3(BJ)": 2.33, "rev-vdW-DF2": 1.94, "RPBE": 1.86, "ωB97M-V": 2.58}, {"member": "Ga(CH₃)₂* + H* → GaCH₃* + CH₄(g), at two bonded surface atoms (Ga–H and N–Ga(CH₃)₂)", "note": "In its lowest product a fragment is also bonded to a further atom of the surface, and other members may have missed such a form.", "r²SCAN+rVV10": 2.28, "HSE06-D3(BJ)": 2.36, "rev-vdW-DF2": 2.14, "RPBE": 2.06, "ωB97M-V": 2.67}, {"member": "GaCl₂* + H* → GaCl* + HCl(g), at two bonded surface atoms (Ga–H and N–GaCl₂)", "note": "Its own record lists a doubt.", "r²SCAN+rVV10": 2.03, "HSE06-D3(BJ)": 1.95, "rev-vdW-DF2": 1.56, "RPBE": 1.15, "ωB97M-V": 1.85}, {"member": "In(CH₃)₂* + H* → InCH₃* + CH₄(g), at two bonded surface atoms (Ga–H and N–In(CH₃)₂)", "note": "Its own record lists a doubt. In its lowest product a fragment is also bonded to a further atom of the surface, and other members may have missed such a form.", "r²SCAN+rVV10": 2.42, "HSE06-D3(BJ)": 2.56, "rev-vdW-DF2": 2.15, "RPBE": 2.08}, {"member": "SiH₃* + H* → SiH₂* + H₂(g), at two bonded surface atoms (Ga–H and N–SiH₃)", "note": "Its own record lists a doubt. Its largest rise ends at a product far above its lowest. In its lowest product a fragment is also bonded to a further atom of the surface, and other members may have missed such a form.", "r²SCAN+rVV10": 2.38, "HSE06-D3(BJ)": 2.36, "rev-vdW-DF2": 2.09, "RPBE": 1.96, "ωB97M-V": 2.38}], "agreement": {"margin": 0.03, "all methods but RPBE": {"on_each_member's_sign": {"agree": 5, "disagree": 0}, "on_each_pair's_order": {"agree": 6, "disagree": 2, "too_close_to_tell": 2}}, "all methods": {"on_each_member's_sign": {"agree": 5, "disagree": 0}, "on_each_pair's_order": {"agree": 6, "disagree": 2, "too_close_to_tell": 2}}, "HSE06-D3(BJ) against r²SCAN+rVV10": {"on_each_member's_sign": {"agree": 5, "disagree": 0}, "on_each_pair's_order": {"agree": 7, "disagree": 0, "too_close_to_tell": 3}, "mean_difference": 0.046, "mean_absolute_difference_as_percent_of_the_mean_size": 3.8, "mean_absolute_difference_in_changes_between_members_as_percent_of_their_mean_size": 60.6}, "rev-vdW-DF2 against r²SCAN+rVV10": {"on_each_member's_sign": {"agree": 5, "disagree": 0}, "on_each_pair's_order": {"agree": 8, "disagree": 1, "too_close_to_tell": 1}, "mean_difference": -0.29, "mean_absolute_difference_as_percent_of_the_mean_size": 12.8, "mean_absolute_difference_in_changes_between_members_as_percent_of_their_mean_size": 72.3}, "ωB97M-V against r²SCAN+rVV10": {"on_each_member's_sign": {"agree": 4, "disagree": 0}, "on_each_pair's_order": {"agree": 4, "disagree": 2}, "mean_difference": 0.143, "mean_absolute_difference_as_percent_of_the_mean_size": 10.4, "mean_absolute_difference_in_changes_between_members_as_percent_of_their_mean_size": 186.5}, "RPBE against r²SCAN+rVV10": {"on_each_member's_sign": {"agree": 5, "disagree": 0}, "on_each_pair's_order": {"agree": 8, "disagree": 1, "too_close_to_tell": 1}, "mean_difference": -0.444, "mean_absolute_difference_as_percent_of_the_mean_size": 19.6, "mean_absolute_difference_in_changes_between_members_as_percent_of_their_mean_size": 148.9}}}, {"quantity": "the reaction energy, in eV"}]}